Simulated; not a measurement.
{"formula": "C4H3N3O4Zn", "space_group": "Pca2_1", "property": "relaxed structure and formation energy", "method": {"name": "r²SCAN+rVV10", "program": "dft", "known_error": "On molecular and organic crystals with hydrogen in our tests, none with a Hubbard U, it put 14 formation energies 0.1 eV per atom below their measured enthalpies, and made volumes 5% too small, on average. Its competing phases and elements may have used any of our builds. Put on one zero, their energies agreed within 0.13 meV per atom in nine of ten, but about one magnetic run in fifty ended in another state."}, "notes": ["The hull is built from a list of measured and predicted phases of these elements, in the same method. Most of those were relaxed by a learned potential and then loosely by DFT, which in a few left the potential's cell as it was.", "The formation energy leaves out zero-point energy, which matters with so much hydrogen.", "An organic compound can lie far above the hull and still keep, since its bonds change only over high barriers.", "The groups are judged by their atoms' distances, and leave out bonds to metals.", "A label such as C1 counts that element's sites, in the structure's order.", "The formation energy is relative to hcp Zn, graphite, O₂ molecules, N₂ molecules and H₂ molecules.", "Our list of phases has no other structure of this formula, so none was compared.", "The gap in r²SCAN+rVV10 is typically 20 to 30% too narrow, by our tests."], "values": {"formation_energy_eV_per_atom": -0.427, "energy_above_hull_meV_per_atom": 388, "cohesive_energy_eV_per_atom": 4.78, "band_gap_eV": 2.59, "gap_is_direct": true, "least_direct_gap_eV": 2.59, "density_g_per_cm3": 2.18, "volume_Å3_per_atom": 11.29, "magnetic_order": "none", "covalent_groups_of_non_metals_per_formula_unit": {"CHO2": 1, "C3H2N3O2": 1}, "dimensions_of_bonding": 2, "is_polar": true, "nearest_neighbours_Å": {"C–H": 1.08, "O–N": 1.23, "C–O": 1.26, "C–N": 1.34, "Zn–O": 1.95}, "neighbours": {"Zn": "3 O (1 at 1.95, 1 at 2.00 and 1 at 2.68 Å) and 2 N at 1.98 and 2.00 Å [ZnO₂N₂ tetrahedron, angles 104 to 120°; 1 more O at 2.83 Å]", "C1": "1 H at 1.10 Å and 2 O at 1.26 Å (O–C–O 122°)", "C2 and C3": "1 H at 1.08 Å, 1 N at 1.35 Å and 1 C at 1.39 Å (N–C–C 108 to 109°)", "C4": "3 N (2 at 1.34 and 1 at 1.41 Å)", "O1": "1 C at 1.26 Å and 1 Zn at 2.00 Å (C–O–Zn 108°)", "O2 and O4": "1 N at 1.23 to 1.24 Å", "O3": "1 C at 1.26 Å and 2 Zn at 1.95 and 2.68 Å", "N1": "2 O at 1.23 and 1.24 Å (124° apart) and 1 C at 1.41 Å", "N2 and N3": "2 C at 1.34 to 1.35 Å (104° apart) and 1 Zn at 1.98 to 2.00 Å", "H1, H2 and H3": "1 C at 1.08 to 1.10 Å"}, "shortest_distances_of_other_pairs_Å": {"Zn–C": 2.67}, "lowest_mixture_of_other_formulas": [{"formula": "NH4CH2O2N", "space_group": "Ibam", "share_of_atoms": 0.367, "formation_energy_eV_per_atom": -0.731, "structure_is_from": "the Materials Project"}, {"formula": "ZnCO3", "space_group": "R-3c", "share_of_atoms": 0.333, "formation_energy_eV_per_atom": -1.623, "structure_is_from": "the Materials Project"}, {"formula": "C", "share_of_atoms": 0.167}, {"formula": "N2", "space_group": "P4_2/mnm", "share_of_atoms": 0.133, "formation_energy_eV_per_atom": -0.047, "structure_is_from": "the Materials Project"}], "energy_above_that_mixture_meV_per_atom": 388}, "measured": ["Measured at 123 K: a = 14.268 Å, b = 4.571 Å and c = 10.746 Å (Nature Communications, 2013; COD 1548337). The relaxed volume is 3.3% smaller. In the measured cell, the relaxed fractional coordinates put every atom but H within 0.07 Å of its measured place, and every H within 0.21 Å. A measured place of H is often rough, above all where it was found with X-rays, which hardly see H and put it too near the atom that it is bonded to.", "Measured: volume 11.68 Å³/atom (123 K, diffraction)."], "structure": {"cell": {"a": 13.982, "b": 4.546, "c": 10.662}, "sites": [["Zn", "4a", 0.1478, 0.215, 0], ["C", "4a", 0.0346, 0.7436, 0.0199], ["C", "4a", 0.1324, 0.9736, 0.7387], ["C", "4a", 0.1813, 0.9691, 0.6253], ["C", "4a", 0.2366, 0.207, 0.2591], ["O", "4a", 0.0209, 0.0171, 0.0191], ["O", "4a", 0.0876, 0.4084, 0.2557], ["O", "4a", 0.1158, 0.6333, 0.9991], ["O", "4a", 0.1766, 0.4648, 0.4224], ["N", "4a", 0.1623, 0.3701, 0.3151], ["N", "4a", 0.1853, 0.1258, 0.823], ["N", "4a", 0.2354, 0.1171, 0.1395], ["H", "4a", 0.0267, 0.4008, 0.5383], ["H", "4a", 0.064, 0.8789, 0.7621], ["H", "4a", 0.1606, 0.8716, 0.5374]], "relaxed_in": "r²SCAN+rVV10", "before_relaxation": {"source": "a measured one from the Crystallography Open Database", "space_group": "Pca2_1", "cell": {"a": 14.268, "b": 4.571, "c": 10.746}, "sites": [["Zn", "4a", 0.1495, 0.2099, 0], ["C", "4a", 0.0385, 0.7408, 0.0184], ["C", "4a", 0.1338, 0.9753, 0.7386], ["C", "4a", 0.1801, 0.9724, 0.626], ["C", "4a", 0.2382, 0.2051, 0.2582], ["O", "4a", 0.0253, 0.012, 0.0192], ["O", "4a", 0.0902, 0.3968, 0.2538], ["O", "4a", 0.1168, 0.6273, 0.9997], ["O", "4a", 0.1759, 0.4624, 0.4189], ["N", "4a", 0.163, 0.3662, 0.3135], ["N", "4a", 0.1869, 0.1245, 0.8233], ["N", "4a", 0.2373, 0.1196, 0.1388], ["H", "4a", 0.0136, 0.3842, 0.5327], ["H", "4a", 0.0747, 0.8879, 0.7547], ["H", "4a", 0.158, 0.8828, 0.5518]]}}, "notes_on_the_results": {"notes": ["DFT reaches this structure both by itself and after a learned potential has taken the relaxation's first steps. No distortion of lower symmetry was looked for, except any that an order of spins or orbitals brings, so the crystal may be unstable against one.", "Through its 3 O, Zn shares corners with 2 Zn (Zn–O–Zn 157°). That count leaves out C and N.", "The strongest bonds, judged by their lengths, form layers, and the shortest contact between those is O–H at 2.45 Å. Between atoms other than H it is C–O at 3.05 Å.", "The relaxed crystal is itself among the listed phases, and the Materials Project or the COD lists a sample in its space group.", "No moments survive from a start with parallel spins.", "The band gap is direct, at the zone-boundary point k = (0, 0.5, 0). Here k is in the reciprocal axes of the conventional cell."]}, "run_times": {"relaxation_and_ground_state": ["The learned potential PET-MAD, first guess at the structure, which DFT may not use (60 atoms): 30 s on 4 vCPUs (AMD EPYC).", "r²SCAN+rVV10 single point, 2 runs (60 atoms, 16 k-points, spin-polarised): 18 to 21 s each on 16 vCPUs (AMD EPYC).", "r²SCAN+rVV10 relaxation, 3 runs (60 atoms): from 29 s (12 k-points, 9 steps) to 35 s (16 k-points, 11 steps) on 16 vCPUs (AMD EPYC), summing to 97 s.", "r²SCAN+rVV10 single point with band energies, 3 runs (60 atoms, 16 k-points): from 16 s (bands at 7 k-points) to 49 s (bands at 47 k-points) on 16 vCPUs (AMD EPYC), summing to 93 s.", "Together these used 63 vCPU-minutes."]}}